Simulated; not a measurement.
{"material": "amorphous SiO₂/largely crystalline HfO₂ with an oxide layer of 50% Ga and 50% Zr", "family": "dipole layers between amorphous silica and largely crystalline hafnia", "design": {"dopant": "Zr", "codopant": "Ga", "share": 50}, "added_cations_1e14_per_cm2": {"Ga": 3.63, "Zr": 3.63}, "method": "Learned potentials made this structure. NEP89 quenched the two films, and PET-MAD relaxed them, and then, with every mass set to 25 u, melted the middle of the stack at 5000 K, held it at 3200 K for 4.5 ps, cooled it to 1400 K in 9 ps and then to 100 K, and relaxed it. r²SCAN at 500 eV (PAW, Γ point, dipole correction) then relaxed it for up to 12 steps, towards 0.12 eV/Å. Atoms tagged 0 stayed where the potentials put them, and those tagged 2 moved as one body. The undoped stacks' and crystalline oxides' values were calculated beforehand in the DFT code, with the same PAW files. A threshold shift is the vacuum step of a blank, which is the same stack with a layer of HfO₂, less this stack's.", "check_against_measurements": "This method missed its check: for six elements, differences between mean shifts were 0.32 V off, where 0.25 was allowed and predicting no change gives 0.44. That supports a large change's direction, and not its size. The other quantities are unchecked. No measured shift was compared for Ga. No measured shift was compared for Zr.", "limits": "There is no silicon channel, gate metal or fixed charge, and the layer was put at the interface by hand. The potentials have no explicit long-range electrostatics. PET-MAD's energies favour large dipoles more than r²SCAN's do, so it probably exaggerates differences between layers. The slab's free faces can set its gap. The melt's height is fixed by an assumed volume for each oxide, which the added thickness mostly repeats.", "note": "This is one small glass. Its step scatters from glass to glass by 0.6 to 1.2 V, depending on the layer, so only the mean of many is a prediction. A state's shares are as the DFT code divides it among the atoms, and another division would give other shares.", "zero_of_the_shifts": "The blank only adds HfO₂ to HfO₂, which should shift nothing, yet its vacuum step lies 0.26 ± 0.05 V from that of the stack with no layer, for an unknown cause. So the zero of these shifts is unsure by about that much, and those from the blank were mostly more negative than the measured ones.", "threshold_shift_of_all_cells_V": {"mean": 0.006, "standard_error": 0.062, "cells": 125, "mean_from_the_stack_with_no_layer": 0.278}, "r2SCAN": {"vacuum_step_hafnia_less_silica_eV": -1.736, "slab_gap_eV": 4.219, "highest_filled_state_shares": {"O": 0.96, "Si": 0.02, "Hf": 0.01, "Zr": 0.01, "Ga": 0.0}, "lowest_empty_state_shares": {"O": 0.47, "Si": 0.0, "Hf": 0.49, "Zr": 0.02, "Ga": 0.02}, "threshold_shift_V": 0.11, "largest_force_left_eV_per_angstrom": 0.1, "dopants": {"Ga": {"effective_coordination_number": 4.16, "oxygen_bond_angstrom": 1.874, "share_of_its_oxygens_on_Si": 0.25, "share_of_its_oxygens_on_Hf": 0.75}, "Zr": {"effective_coordination_number": 5.52, "oxygen_bond_angstrom": 2.085, "share_of_its_oxygens_on_Si": 0.3, "share_of_its_oxygens_on_Hf": 0.65}}, "Si_O_Si_bridges": 41, "oxygens_on_one_Si": 14, "O_O_bonds": 0}, "structure_from_the_learned_potentials": {"cell_angstrom": [10.5, 10.5, 29.0], "elements": "O Si O O O O O O O O O O O Si Si Si O O Si Si O O O O Si Si O Si Si O Si O Si O O O O Si O Si Si O O O Si O O O O O Si O O O O O O O Si O Si O Si O O Si Si Si Si O O O O Hf O O O Hf O O O Hf O O Hf O O Hf Hf O O Hf O O O O Hf O O O O Hf Hf O Hf O Hf Hf O Hf O O O Hf O O Hf O O Hf O O O Hf Hf O Hf O O O O Hf Hf O O Hf O O O O O Hf O O O Zr O O O O Ga Ga Ga O O Zr Zr O O O O O Ga Zr O O", "tags": "1001100011101111001100100000111001101100011111010110100111100001110011001211212221112211222111111221212222212112122211212211211122122112211122211111111111111111111111", "positions_angstrom": [[8.131, 2.997, 15.829], [8.002, 7.991, 6.127], [7.133, 3.147, 7.498], [7.94, 6.608, 9.605], [1.227, 5.565, 10.674], [8.863, 3.274, 5.59], [6.727, 7.056, 5.74], [1.797, 2.548, 8.577], [1.875, 3.198, 12.381], [4.165, 4.414, 16.744], [2.903, 7.792, 9.99], [3.029, 1.208, 6.663], [0.214, 9.106, 11.727], [7.705, 8.96, 14.769], [0.873, 4.249, 11.612], [5.01, 5.388, 11.692], [7.755, 9.486, 5.466], [6.931, 1.698, 5.241], [5.666, 2.696, 13.044], [4.886, 0.183, 11.991], [6.109, 5.636, 7.873], [7.339, 0.576, 7.602], [7.19, 2.322, 12.535], [2.779, 5.827, 8.479], [5.842, 5.8, 6.286], [6.678, 1.872, 8.368], [9.803, 2.257, 8.046], [6.895, 0.259, 6.043], [4.17, 8.771, 9.576], [2.691, 1.926, 14.69], [1.566, 2.025, 13.511], [10.271, 7.116, 8.258], [10.006, 3.238, 6.728], [0.366, 0.638, 9.832], [5.306, 4.24, 12.8], [5.298, 10.439, 6.045], [4.551, 10.204, 13.526], [7.47, 1.226, 11.341], [10.113, 4.796, 7.173], [2.876, 5.554, 6.879], [8.895, 7.682, 8.917], [7.164, 1.926, 9.903], [6.072, 5.286, 10.486], [6.564, 8.583, 13.778], [0.656, 5.512, 14.408], [0.085, 3.257, 10.532], [8.03, 8.326, 7.712], [3.599, 5.279, 10.941], [1.516, 6.285, 6.294], [4.678, 6.857, 15.449], [9.968, 10.075, 10.697], [4.183, 9.732, 8.211], [2.679, 8.321, 13.525], [0.881, 2.665, 6.078], [4.234, 6.1, 6.156], [9.177, 9.004, 9.792], [7.623, 7.86, 16.071], [4.153, 9.803, 10.856], [2.6, 6.172, 10.031], [3.01, 3.944, 6.686], [10.464, 6.344, 6.834], [6.355, 4.455, 5.471], [4.367, 0.51, 7.249], [0.111, 2.391, 14.193], [8.939, 0.598, 11.48], [6.354, 6.359, 9.313], [2.219, 2.569, 6.997], [7.271, 3.165, 5.885], [0.372, 2.182, 9.31], [5.446, 7.732, 9.44], [9.401, 7.14, 5.828], [5.075, 1.674, 8.151], [7.991, 7.463, 20.015], [9.208, 10.143, 23.331], [4.422, 1.824, 17.033], [1.978, 1.669, 17.968], [5.707, 8.679, 21.937], [9.263, 1.642, 19.128], [2.208, 0.902, 21.751], [2.208, 3.428, 21.939], [7.458, 0.936, 23.706], [4.114, 8.778, 17.955], [9.22, 3.732, 18.53], [2.091, 5.06, 14.952], [7.457, 7.561, 22.227], [3.956, 6.187, 23.698], [5.379, 10.15, 18.877], [4.076, 0.741, 15.387], [2.208, 10.144, 23.332], [3.959, 8.995, 23.758], [9.206, 0.897, 21.748], [5.732, 1.554, 19.446], [0.103, 10.35, 19.33], [0.34, 10.359, 15.253], [3.7, 4.822, 19.801], [2.894, 9.837, 16.302], [9.681, 7.339, 16.029], [3.958, 0.937, 23.702], [2.208, 8.678, 21.94], [2.813, 7.06, 17.572], [5.708, 6.154, 21.746], [3.277, 3.372, 18.274], [3.958, 2.312, 22.232], [9.208, 3.422, 21.942], [5.708, 4.896, 23.328], [7.455, 3.747, 23.757], [3.956, 7.563, 22.229], [1.96, 0.794, 19.76], [7.457, 8.995, 23.754], [4.595, 8.063, 13.81], [3.749, 1.984, 19.996], [0.459, 3.744, 23.757], [7.224, 4.923, 19.996], [5.709, 10.146, 23.331], [9.209, 8.674, 21.939], [0.455, 6.185, 23.707], [9.443, 8.612, 19.179], [3.949, 7.385, 20.049], [9.211, 6.146, 21.746], [2.24, 6.275, 19.438], [2.202, 6.151, 21.748], [3.958, 3.746, 23.757], [0.435, 2.2, 20.15], [8.976, 5.537, 19.71], [0.457, 7.557, 22.232], [9.937, 1.334, 17.186], [5.457, 5.732, 19.666], [5.47, 3.503, 18.665], [0.458, 8.994, 23.759], [7.457, 6.188, 23.698], [7.542, 2.016, 20.157], [2.207, 4.895, 23.33], [7.456, 2.31, 22.232], [5.537, 2.308, 14.641], [1.728, 4.69, 18.35], [0.458, 2.309, 22.231], [5.708, 3.429, 21.937], [10.475, 8.581, 17.366], [2.508, 9.61, 18.841], [0.379, 7.173, 20.002], [5.71, 0.903, 21.75], [9.208, 4.894, 23.331], [0.456, 0.934, 23.703], [7.769, 10.45, 15.46], [0.194, 5.01, 12.932], [0.929, 9.204, 13.536], [1.516, 0.543, 12.893], [6.914, 1.606, 17.675], [9.91, 5.281, 15.539], [8.2, 10.012, 18.515], [6.799, 10.263, 17.336], [8.814, 4.445, 16.853], [6.224, 6.693, 16.5], [5.364, 9.563, 16.381], [9.155, 6.35, 17.838], [6.026, 3.164, 16.601], [9.296, 1.452, 15.322], [0.647, 7.148, 14.627], [6.98, 5.049, 16.604], [6.452, 10.498, 11.601], [4.655, 1.796, 12.11], [5.025, 6.807, 12.423], [3.189, 5.853, 16.169], [1.083, 10.374, 17.101], [9.209, 8.564, 14.351], [5.564, 7.115, 18.136]]}, "structure_after_r2SCAN": {"cell_angstrom": [10.5, 10.5, 29.0], "elements": "O Si O O O O O O O O O O O Si Si Si O O Si Si O O O O Si Si O Si Si O Si O Si O O O O Si O Si Si O O O Si O O O O O Si O O O O O O O Si O Si O Si O O Si Si Si Si O O O O Hf O O O Hf O O O Hf O O Hf O O Hf Hf O O Hf O O O O Hf O O O O Hf Hf O Hf O Hf Hf O Hf O O O Hf O O Hf O O Hf O O O Hf Hf O Hf O O O O Hf Hf O O Hf O O O O O Hf O O O Zr O O O O Ga Ga Ga O O Zr Zr O O O O O Ga Zr O O", "tags": "1001100011101111001100100000111001101100011111010110100111100001110011001211212221112211222111111221212222212112122211212211211122122112211122211111111111111111111111", "positions_angstrom": [[8.197, 3.093, 15.563], [8.002, 7.991, 6.127], [7.133, 3.147, 7.498], [7.935, 6.614, 9.61], [1.201, 5.572, 10.555], [8.863, 3.274, 5.59], [6.727, 7.056, 5.74], [1.797, 2.548, 8.577], [1.968, 3.252, 12.192], [4.243, 4.495, 16.467], [2.893, 7.82, 9.954], [3.029, 1.208, 6.663], [0.327, 9.075, 11.578], [7.814, 9.04, 14.505], [0.881, 4.258, 11.491], [5.028, 5.435, 11.642], [7.755, 9.486, 5.466], [6.931, 1.698, 5.241], [5.732, 2.751, 12.915], [4.932, 0.265, 11.865], [6.109, 5.636, 7.873], [7.339, 0.576, 7.602], [7.268, 2.34, 12.476], [2.779, 5.827, 8.479], [5.842, 5.8, 6.286], [6.678, 1.872, 8.368], [9.803, 2.257, 8.046], [6.895, 0.259, 6.043], [4.177, 8.769, 9.552], [2.746, 1.991, 14.508], [1.653, 2.062, 13.295], [10.271, 7.116, 8.258], [10.006, 3.238, 6.728], [0.371, 0.624, 9.767], [5.368, 4.302, 12.751], [5.298, 10.439, 6.045], [4.625, 10.319, 13.406], [7.548, 1.245, 11.282], [10.113, 4.796, 7.173], [2.876, 5.554, 6.879], [8.895, 7.682, 8.917], [7.25, 1.971, 9.865], [6.041, 5.247, 10.412], [6.68, 8.684, 13.507], [0.736, 5.567, 14.218], [0.047, 3.24, 10.49], [8.03, 8.326, 7.712], [3.569, 5.36, 10.986], [1.516, 6.285, 6.294], [4.779, 6.935, 15.223], [9.999, 10.065, 10.64], [4.183, 9.732, 8.211], [2.796, 8.366, 13.375], [0.881, 2.665, 6.078], [4.234, 6.1, 6.156], [9.135, 9.017, 9.784], [7.712, 7.95, 15.81], [4.174, 9.812, 10.819], [2.593, 6.205, 10.012], [3.01, 3.944, 6.686], [10.464, 6.344, 6.834], [6.355, 4.455, 5.471], [4.367, 0.51, 7.249], [0.178, 2.434, 13.918], [8.998, 0.578, 11.488], [6.357, 6.365, 9.296], [2.219, 2.569, 6.997], [7.271, 3.165, 5.885], [0.372, 2.173, 9.284], [5.449, 7.732, 9.425], [9.401, 7.14, 5.828], [5.075, 1.674, 8.151], [8.03, 7.587, 19.724], [9.254, 10.287, 23.015], [4.523, 1.91, 16.893], [2.043, 1.777, 17.668], [5.754, 8.823, 21.622], [9.298, 1.738, 18.837], [2.254, 1.046, 21.435], [2.254, 3.571, 21.623], [7.504, 1.08, 23.391], [4.164, 8.863, 17.723], [9.26, 3.831, 18.265], [2.182, 5.106, 14.712], [7.503, 7.704, 21.911], [4.002, 6.331, 23.383], [5.443, 10.242, 18.613], [4.131, 0.83, 15.234], [2.254, 10.288, 23.016], [4.005, 9.139, 23.443], [9.252, 1.04, 21.432], [5.763, 1.656, 19.138], [0.152, 10.461, 19.053], [0.409, 10.466, 14.999], [3.743, 4.936, 19.513], [2.948, 9.91, 16.077], [9.764, 7.42, 15.795], [4.004, 1.081, 23.386], [2.254, 8.821, 21.624], [2.884, 7.151, 17.28], [5.754, 6.297, 21.43], [3.326, 3.486, 17.994], [4.004, 2.456, 21.916], [9.254, 3.566, 21.627], [5.754, 5.04, 23.012], [7.501, 3.89, 23.442], [4.002, 7.707, 21.913], [2.013, 0.918, 19.461], [7.503, 9.138, 23.438], [4.715, 8.18, 13.643], [3.792, 2.12, 19.708], [0.505, 3.888, 23.442], [7.295, 5.037, 19.746], [5.755, 10.289, 23.015], [9.255, 8.818, 21.624], [0.501, 6.329, 23.392], [9.501, 8.72, 18.901], [3.996, 7.513, 19.727], [9.257, 6.29, 21.431], [2.291, 6.378, 19.138], [2.248, 6.295, 21.433], [4.004, 3.89, 23.441], [0.486, 2.32, 19.838], [9.033, 5.648, 19.429], [0.503, 7.701, 21.917], [9.992, 1.442, 16.913], [5.524, 5.808, 19.373], [5.554, 3.651, 18.41], [0.504, 9.137, 23.443], [7.503, 6.332, 23.383], [7.574, 2.124, 19.854], [2.253, 5.039, 23.015], [7.503, 2.453, 21.917], [5.584, 2.351, 14.496], [1.777, 4.806, 18.039], [0.504, 2.452, 21.916], [5.754, 3.573, 21.621], [10.545, 8.687, 17.095], [2.555, 9.717, 18.586], [0.431, 7.282, 19.706], [5.756, 1.047, 21.434], [9.254, 5.038, 23.015], [0.502, 1.078, 23.387], [7.848, 10.528, 15.199], [0.206, 5.017, 12.795], [1.059, 9.261, 13.36], [1.65, 0.584, 12.663], [7.003, 1.697, 17.401], [10.011, 5.357, 15.35], [8.264, 10.107, 18.222], [6.862, 10.354, 17.06], [8.889, 4.519, 16.587], [6.324, 6.792, 16.256], [5.426, 9.637, 16.124], [9.204, 6.471, 17.582], [6.116, 3.278, 16.369], [9.348, 1.534, 15.04], [0.743, 7.201, 14.416], [7.069, 5.15, 16.358], [6.484, 10.549, 11.457], [4.73, 1.885, 11.946], [5.137, 6.874, 12.305], [3.275, 5.94, 15.897], [1.125, 10.483, 16.847], [9.322, 8.639, 14.114], [5.645, 7.207, 17.875]]}, "run_times": ["melt and quench of 2 cells with the learned potential PET-MAD, 64 runs (166 atoms): 2,154 to 4,766 s each on 4 vCPUs (AMD EPYC, Intel Xeon).", "r²SCAN relaxation, 128 runs (166 atoms): 99 to 749 s each on 16 vCPUs (AMD EPYC, Intel Xeon).", "HSE06 single point, 4 runs (166 atoms): 464 to 892 s each on 16 vCPUs (AMD EPYC, Intel Xeon)."]}